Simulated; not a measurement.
{"step": "Mo((CH3)3CN)2(N(CH3)2)2* + O* → Mo((CH3)3CN)2(CH3NCH2)(N(CH3)2)* + OH*", "face": "Mo(321)", "about": "Part of a network of reactions for the thermal atomic layer deposition of Mo on itself. The slab was cut from the crystal at rev-vdW-DF2's lattice (a = 3.149 Å), and is 8.2 Å thick, with its lowest 45% of atoms held. It has narrow (110) terraces, between close-packed steps. In rev-vdW-DF2's tests of this slab with Cl, CO and an adatom, a finer k-mesh than the energies' moved an energy of adsorption by up to 0.02 eV (0.9%), a wider cell (where the site was the same) by 0.010 eV (0.5%), and more held layers by 0.007 eV (0.4%), where the percentages are of those energies' mean size.", "method": "Plane-wave PAW DFT in our DFT code. rev-vdW-DF2 made the structures and vibrations, from starts that learned potentials proposed, and r²SCAN+rVV10, optB88-vdW and RPBE are single points on those structures. optB88-vdW is close kin to rev-vdW-DF2, so their agreement shows little, and RPBE has no dispersion, so it binds large fragments too weakly. A star marks what is adsorbed. Each fragment is alone in its cell on a clean face, where a film that grows is crowded and rough. Energies are electronic, with no zero-point energy unless they say so. The slab is Mo99, with its lowest 45 atoms held, in a cell of 1.67 nm² by 27.5 Å, with a dipole correction. Its k-mesh is 2×2 shifted for structures and 2×2 shifted for energies, which are extrapolated from a Gaussian smearing of 0.2 eV. Each energy had a search for lower electronic states. rev-vdW-DF2's also tested for a magnet, and the other methods have spin only where it found one. Wavenumbers are with the slab held still, so by the reduced mass the stretch of a bond to one of its atoms is too low, by up to about half where that atom is much the lighter. Reactants and products are each at their lowest found, and apart, from runs that aren't among those timed here. For a metal complex that any cycle doses, a whole silane, H2, O2, O3 and N2O, that is only among the forms in which it lands from the gas. Atoms count as bonded within 1.22 times the sum of their covalent radii plus 0.1 Å, and hollows of different stacking aren't told apart.", "search": "The learned potential PET-MAD began 18 scans and 40 guesses with the bonds half made, and refined the lowest, which it also tried at 24 other places. Another learned potential climbed from 32 copies of the lowest tops. A second search began from a low pose of Mo((CH3)3CN)2(N(CH3)2)2* that DFT had relaxed. DFT tried 2 of the lowest paths, and a lower one may exist. Moves between sites and conformers are taken to be faster than the step. One calculator jumped between all these structures, which is the likely cause of any warning on its trajectory's energy.", "known_errors": ["Against 15 barriers of small molecules on Ru, Rh, Ir and NiAl, derived from measurements (three are those of functionals that match molecular beams, one of them RPBE), the mean absolute error was 0.41 eV (46% of the mean size) in rev-vdW-DF2, 0.50 (55%) in r²SCAN+rVV10, 0.35 (39%) in optB88-vdW and 0.16 (18%) in RPBE. On average rev-vdW-DF2 put the 7 from the gas 0.56 eV (77%) too low, the 5 splittings on the surface 0.29 eV (31%) too low and the 3 recombinations 0.28 eV (22%) too high. In rev-vdW-DF2, 29 differences between them of over 0.2 eV (0.87 on average) were 58% off, and 86% had the right sign. So rev-vdW-DF2 missed our pass mark (0.2 eV and 25%, with differences under 50% off and 85% right in sign). RPBE met it. Trends between faces are barely tested. No measured case had a halogen, a precursor or a large ligand, or was on Mo or a silicide.", "In all 26 whole reactions that were checked against tabulated enthalpies (of metal halides, carbonyls and RuO₄), all four methods put the way from the gaseous precursor to the film too far uphill, by a mean 1.6 to 1.9 eV a molecule (47% to 57% of the mean size). Their spread doesn't show this error, and how it's shared among the steps is unknown.", "A random 162 steps were searched again on PET-MAD alone, about three times as hard and from another seed. In rev-vdW-DF2 its top was over 0.1 eV lower (about 14% of a typical barrier) in 24, and that much higher in 11. Only 10 of the lower ones were converged saddles that lead to the products, and those were at most 0.5 eV lower.", "As a test of the program alone, VASP made r²SCAN+rVV10 single points on the same structures for 1099 steps of smaller fragments without spin. Its barriers differed from our DFT code's by a mean 0.004 eV (0.6% of their mean size), and by at most 0.03."], "outcome": "The top is a saddle that was converged on DFT's forces, with a negative curvature along its mode. DFT relaxations from its two sides gave the structures before and after it. Those could stop at 0.05 eV/Å, so either may be a shelf and no true minimum.", "reaction_energy_eV": {"rev-vdW-DF2": -0.37, "r²SCAN+rVV10": -0.39, "optB88-vdW": -0.26, "RPBE": -0.41, "range": "0.15 eV, 42% of their mean size (0.13 eV without RPBE)", "signs": "agree"}, "in_rev-vdW-DF2": {"apart": {"Mo((CH3)3CN)2(N(CH3)2)2*": "Mo to 5 Mo; N to 1 Mo (×4); C to 1 Mo; H to 1 Mo", "O*": "O to 3 Mo", "Mo((CH3)3CN)2(CH3NCH2)(N(CH3)2)*": "Mo to 5 Mo; C to 3 Mo; H to 1 Mo (×3); N to 1 Mo (×4)", "OH*": "O to 2 Mo"}, "along_the_path": {"before": {"eV_against_the_top_on_the_structures_mesh": -0.96, "parting_C39–H41_Å": 1.1, "forming_H41–O48_Å": 2.07, "bonded": "Mo to 5 Mo; N to 1 Mo (×4); C to 1 Mo; O to 3 Mo"}, "top": {"eV_against_the_top_on_the_structures_mesh": 0.0, "parting_C39–H41_Å": 1.52, "forming_H41–O48_Å": 1.2, "bonded": "Mo to 5 Mo; N to 1 Mo (×4); C to 1 Mo; H to 1 Mo; O to 2 Mo"}, "after": {"eV_against_the_top_on_the_structures_mesh": -1.2, "parting_C39–H41_Å": 3.77, "forming_H41–O48_Å": 0.97, "bonded": "Mo to 5 Mo; N to 1 Mo (×4); C to 1 Mo; C to 2 Mo; O to 2 Mo"}}, "at_the_top": {"bonds_to_the_slab_Å": {"Mo1–Mo(s)": [2.78, 2.89, 2.96, 3.01, 3.02], "N15–Mo(s)": [2.0], "N29–Mo(s)": [1.97], "N34–Mo(s)": [2.1], "C39–Mo(s)": [2.41], "H41–Mo(s)": [2.09], "N43–Mo(s)": [2.18], "O48–Mo(s)": [2.07, 2.08]}, "own_bonds_Å": {"C2–C6": 1.55, "C6–C7": 1.54, "C6–C11": 1.55, "Mo1–N15": 2.06, "C6–N15": 1.5, "C16–C20": 1.55, "C20–C21": 1.55, "C20–C25": 1.53, "Mo1–N29": 2.08, "C20–N29": 1.48, "Mo1–N34": 2.43, "C30–N34": 1.45, "N34–C35": 1.47, "Mo1–N43": 2.21, "C39–N43": 1.47, "N43–C44": 1.47, "H41–O48": 1.2}, "bader_charge_e": -2.62, "bader_charges_e": {"Mo1": 1.19, "C2": 0.01, "C6": 0.35, "C7": 0.01, "C11": -0.02, "N15": -1.12, "C16": 0.01, "C20": 0.36, "C21": -0.04, "C25": 0.02, "N29": -1.14, "C30": 0.29, "N34": -1.1, "C35": 0.3, "C39": -0.07, "N43": -1.09, "C44": 0.3, "O48": -1.14}, "work_function_eV": {"clean": 4.46, "with_it": 3.39}, "d_band_centre_of_the_bonded_atoms_when_clean_eV": -0.18, "largest_move_of_a_slab_atom_Å": 0.33, "wavenumbers_cm-1": "1287i 65 73 77 94 102 106 111 126 128 141 148 153 161 180 189 198 207 214 221 226 232 241 245 253 258 268 273 285 304 325 334 346 351 358 366 376 395 399 429 434 456 458 482 485 495 500 507 519 541 553 562 662 755 765 865 868 869 875 885 888 911 913 915 937 973 975 981 999 1006 1016 1044 1053 1072 1094 1106 1115 1126 1133 1137 1153 1163 1164 1183 1189 1198 1269 1293 1322 1333 1335 1341 1351 1356 1369 1378 1385 1394 1398 1405 1407 1420 1425 1428 1430 1432 1440 1445 1449 1455 1469 1473 1478 1480 1487 2570 2643 2710 2831 2845 2853 2862 2881 2900 2911 2923 2930 2939 2946 2952 2958 2964 2969 2975 2992 2999 2999 3009 3037 3049 3050 3088 3088 3121"}}, "notes": ["Whatever has over nine atoms other than H is in a wider cell than the rest. Each energy is taken against its own cell's clean slab."], "run_times": ["a search for a fragment's poses with the learned potential PET-MAD (146 atoms): 4,624 s on 16 vCPUs (Intel Xeon).", "a search for a step's saddles with the learned potential PET-MAD, 2 runs (147 atoms): 2,697 to 5,398 s each on 16 vCPUs (AMD EPYC, AMD EPYC 9755).", "rev-vdW-DF2 search for a saddle and its ends in our DFT code, with the learned potential PET-MAD choosing the steps, 2 runs (147 atoms): 2,404 to 5,577 s each on 16 vCPUs (Intel Xeon, Intel Xeon 6975P-C).", "rev-vdW-DF2 relaxation of a slab in our DFT code (99 atoms): 82 s on 16 vCPUs (AMD EPYC).", "rev-vdW-DF2 single point on a slab in our DFT code, with a search for lower electronic states, 3 runs (99 to 147 atoms): 55 to 1,069 s each on 16 vCPUs (AMD EPYC, Intel Xeon 6975P-C).", "r²SCAN+rVV10 single point on a slab in our DFT code, with a search for lower electronic states, 2 runs (99 to 147 atoms): 239 to 849 s each on 16 vCPUs (AMD EPYC, AMD EPYC 9755).", "optB88-vdW single point on a slab in our DFT code, with a search for lower electronic states, 2 runs (99 to 147 atoms): 105 to 188 s each on 16 vCPUs (AMD EPYC, AMD EPYC 9755).", "RPBE single point on a slab in our DFT code, with a search for lower electronic states, 2 runs (99 to 147 atoms): 40 to 96 s each on 16 vCPUs (AMD EPYC, Intel Xeon 6975P-C).", "searches for saddles and their ends with a learned potential, and not DFT (147 atoms): 32 s on one shared H100.", "rev-vdW-DF2 force constants of an adsorbate by finite differences in our DFT code, 8 runs (147 atoms): 2,415 to 4,699 s each on 16 vCPUs (AMD EPYC 9755, Intel Xeon 6975P-C)."]}